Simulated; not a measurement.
{"series": "Capture at the levels of S_As–Sn_Ga in zinc-blende GaAs", "what_changes": "the charge", "about": "These values are gathered from the members' own records, and the series may have further members that aren't given here. A pair of members is compared in the methods that have both. The methods disagree on it if two put it in opposite orders, each by more than any stated margin, and it's otherwise too close to tell if one is within that margin. Signs are counted likewise. A percentage is null where the mean size is within the margin. Agreement between methods doesn't show that they're right.", "quantities": [{"quantity": "the level above the valence band, in eV", "methods_and_checks": ["DFT, in supercells of 120 to 224 sites, with the screened hybrid HSE06, r²SCAN with 1/ε∞ of exact exchange (DD-r²SCAN), the middle-range hybrid HISS and plain r²SCAN. Each has its own band edges and its own curves, along the line between the two charges' minima. A small v is a vacancy. HSE06's levels passed their lab check, missing 55 measured ones, mostly in Si, Ge and GaN, by 0.13 eV on average (10% of the gap), while HISS's and r²SCAN's failed it. HSE06's differences within a host missed by 0.14 eV, nearly their own mean size, its only three in oxides were about 0.4 eV too shallow, and no gate oxide or silicon nitride was checked."], "members": [{"member": "(+2/+1)", "note": "+1 is never the stable charge. Its own record has further notes.", "HSE06": 0.9, "DD-r²SCAN": 0.85, "HISS": 1.08, "r²SCAN": 0.64}, {"member": "(+1/0)", "note": "+1 is never the stable charge. Its own record has further notes. In S_As–Sn_Ga(0), S has left its site.", "HSE06": 0.84, "DD-r²SCAN": 0.87, "HISS": 1.04, "r²SCAN": 0.67}], "agreement": {"margin": 0.03, "all methods": {"on_each_member's_sign": {"disagree": 0}, "on_each_pair's_order": {"agree": 0, "disagree": 0}}, "DD-r²SCAN against HSE06": {"on_each_member's_sign": {"disagree": 0}, "on_each_pair's_order": {"agree": 0, "disagree": 0}, "mean_difference": -0.01, "mean_absolute_difference_as_percent_of_the_mean_size": 4.6, "mean_absolute_difference_in_changes_between_members_as_percent_of_their_mean_size": 133.3}, "HISS against HSE06": {"on_each_member's_sign": {"disagree": 0}, "on_each_pair's_order": {"disagree": 0}, "mean_difference": 0.19, "mean_absolute_difference_as_percent_of_the_mean_size": 21.8, "mean_absolute_difference_in_changes_between_members_as_percent_of_their_mean_size": 33.3}, "r²SCAN against HSE06": {"on_each_member's_sign": {"disagree": 0}, "on_each_pair's_order": {"agree": 0, "disagree": 0}, "mean_difference": -0.215, "mean_absolute_difference_as_percent_of_the_mean_size": 24.7, "mean_absolute_difference_in_changes_between_members_as_percent_of_their_mean_size": 150.0}}}, {"quantity": "the mean of the two charges' relaxation energies, in eV", "methods_and_checks": ["DFT, in supercells of 120 to 224 sites, with the screened hybrid HSE06, r²SCAN with 1/ε∞ of exact exchange (DD-r²SCAN), the middle-range hybrid HISS and plain r²SCAN. Each has its own band edges and its own curves, along the line between the two charges' minima. A small v is a vacancy. These missed their lab check: 20 in HSE06, mostly in GaN, were too large by 0.17 eV on average (53% of their mean), as an offset and not a factor, though changes within a host were good to 28%."], "members": [{"member": "(+2/+1)", "note": "+1 is never the stable charge. Its own record has further notes. HSE06's, DD-r²SCAN's, HISS's and r²SCAN's rest on an extended curve."}, {"member": "(+1/0)", "note": "+1 is never the stable charge. Its own record has further notes. In S_As–Sn_Ga(0), S has left its site."}]}, {"quantity": "the classical barrier to capturing an electron, in eV, where the level is in the gap and the curves give one under 2.5", "methods_and_checks": ["DFT, in supercells of 120 to 224 sites, with the screened hybrid HSE06, r²SCAN with 1/ε∞ of exact exchange (DD-r²SCAN), the middle-range hybrid HISS and plain r²SCAN. Each has its own band edges and its own curves, along the line between the two charges' minima. A small v is a vacancy. These missed their lab check: half of 16 in HSE06 were 0.12 to 2.3 eV where the measured activation energy is under 0.09, so a high one doesn't show that the real capture is slow."], "members": [{"member": "(+2/+1)", "note": "+1 is never the stable charge. Its own record has further notes. HSE06's, DD-r²SCAN's, HISS's and r²SCAN's rest on an extended curve.", "HSE06": 0.0, "DD-r²SCAN": 0.01, "HISS": 0.02, "r²SCAN": 0.0}, {"member": "(+1/0)", "note": "+1 is never the stable charge. Its own record has further notes. In S_As–Sn_Ga(0), S has left its site. HSE06's, DD-r²SCAN's and HISS's rest on an extended curve.", "HSE06": 0.0, "DD-r²SCAN": 0.0, "HISS": 0.03, "r²SCAN": 0.01}], "agreement": {"margin": 0.03, "all methods": {"on_each_member's_sign": {"agree": 0, "disagree": 0}, "on_each_pair's_order": {"agree": 0, "disagree": 0}}, "DD-r²SCAN against HSE06": {"on_each_member's_sign": {"agree": 0, "disagree": 0}, "on_each_pair's_order": {"agree": 0, "disagree": 0}, "mean_difference": 0.005, "mean_absolute_difference_as_percent_of_the_mean_size": null, "mean_absolute_difference_in_changes_between_members_as_percent_of_their_mean_size": null}, "HISS against HSE06": {"on_each_member's_sign": {"agree": 0, "disagree": 0}, "on_each_pair's_order": {"agree": 0, "disagree": 0}, "mean_difference": 0.025, "mean_absolute_difference_as_percent_of_the_mean_size": null, "mean_absolute_difference_in_changes_between_members_as_percent_of_their_mean_size": null}, "r²SCAN against HSE06": {"on_each_member's_sign": {"agree": 0, "disagree": 0}, "on_each_pair's_order": {"agree": 0, "disagree": 0}, "mean_difference": 0.005, "mean_absolute_difference_as_percent_of_the_mean_size": null, "mean_absolute_difference_in_changes_between_members_as_percent_of_their_mean_size": null}}}, {"quantity": "the classical barrier to capturing a hole, in eV, where the level is in the gap and the curves give one under 2.5", "methods_and_checks": ["DFT, in supercells of 120 to 224 sites, with the screened hybrid HSE06, r²SCAN with 1/ε∞ of exact exchange (DD-r²SCAN), the middle-range hybrid HISS and plain r²SCAN. Each has its own band edges and its own curves, along the line between the two charges' minima. A small v is a vacancy. These missed their lab check: half of 16 in HSE06 were 0.12 to 2.3 eV where the measured activation energy is under 0.09, so a high one doesn't show that the real capture is slow."], "members": [{"member": "(+2/+1)", "note": "+1 is never the stable charge. Its own record has further notes. r²SCAN's rests on an extended curve.", "DD-r²SCAN": 0.08, "r²SCAN": 0.02}, {"member": "(+1/0)", "note": "+1 is never the stable charge. Its own record has further notes. In S_As–Sn_Ga(0), S has left its site. HSE06's, DD-r²SCAN's, HISS's and r²SCAN's rest on an extended curve.", "HSE06": 0.03, "DD-r²SCAN": 0.06, "HISS": 0.09, "r²SCAN": 0.01}]}]}